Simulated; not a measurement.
{"material": "amorphous SiO₂/largely crystalline HfO₂ with an oxide layer of 75% Lu and 25% Ge", "family": "dipole layers between amorphous silica and largely crystalline hafnia", "design": {"dopant": "Ge", "codopant": "Lu", "share": 75}, "added_cations_1e14_per_cm2": {"Ge": 1.81, "Lu": 5.44}, "method": "Learned potentials made this structure. NEP89 quenched the two films, and PET-MAD relaxed them, and then, with every mass set to 25 u, melted the middle of the stack at 5000 K, held it at 3200 K for 4.5 ps, cooled it to 1400 K in 9 ps and then to 100 K, and relaxed it. r²SCAN at 500 eV (PAW, Γ point, dipole correction) then relaxed it for up to 12 steps, towards 0.12 eV/Å. Atoms tagged 0 stayed where the potentials put them, and those tagged 2 moved as one body. The undoped stacks' and crystalline oxides' values were calculated beforehand in the DFT code, with the same PAW files. A threshold shift is the vacuum step of a blank, which is the same stack with a layer of HfO₂, less this stack's.", "check_against_measurements": "This method missed its check: for six elements, differences between mean shifts were 0.32 V off, where 0.25 was allowed and predicting no change gives 0.44. That supports a large change's direction, and not its size. The other quantities are unchecked. No measured shift was compared for Ge. No measured shift was compared for Lu.", "limits": "There is no silicon channel, gate metal or fixed charge, and the layer was put at the interface by hand. The potentials have no explicit long-range electrostatics. PET-MAD's energies favour large dipoles more than r²SCAN's do, so it probably exaggerates differences between layers. The slab's free faces can set its gap. The melt's height is fixed by an assumed volume for each oxide, which the added thickness mostly repeats.", "note": "This is one small glass. Its step scatters from glass to glass by 0.6 to 1.2 V, depending on the layer, so only the mean of many is a prediction. A state's shares are as the DFT code divides it among the atoms, and another division would give other shares.", "zero_of_the_shifts": "The blank only adds HfO₂ to HfO₂, which should shift nothing, yet its vacuum step lies 0.26 ± 0.05 V from that of the stack with no layer, for an unknown cause. So the zero of these shifts is unsure by about that much, and those from the blank were mostly more negative than the measured ones. This layer's mean shift is negative from the blank and positive from the stack with no layer, so the calculation doesn't show which way it moves a threshold.", "threshold_shift_of_all_cells_V": {"mean": -0.256, "standard_error": 0.082, "cells": 127, "mean_from_the_stack_with_no_layer": 0.015}, "r2SCAN": {"vacuum_step_hafnia_less_silica_eV": -3.533, "slab_gap_eV": 2.511, "highest_filled_state_shares": {"Si": 0.02, "O": 0.88, "Hf": 0.0, "Lu": 0.09, "Ge": 0.0}, "lowest_empty_state_shares": {"Si": 0.0, "O": 0.41, "Hf": 0.58, "Lu": 0.0, "Ge": 0.0}, "threshold_shift_V": 2.682, "largest_force_left_eV_per_angstrom": 0.054, "dopants": {"Ge": {"effective_coordination_number": 3.85, "oxygen_bond_angstrom": 1.748, "share_of_its_oxygens_on_Si": 0.29, "share_of_its_oxygens_on_Hf": 0.29}, "Lu": {"effective_coordination_number": 4.69, "oxygen_bond_angstrom": 2.148, "share_of_its_oxygens_on_Si": 0.42, "share_of_its_oxygens_on_Hf": 0.5}}, "Si_O_Si_bridges": 42, "oxygens_on_one_Si": 12, "O_O_bonds": 0}, "structure_from_the_learned_potentials": {"cell_angstrom": [10.5, 10.5, 29.0], "elements": "Si O Si O O O O O O Si O O O O Si Si O Si O Si O O O O Si O Si Si O O Si O O Si Si Si O O O Si O Si O O O Si Si Si Si O O O O O O O O O O O Si Si O O Si O O Si O O O O O O O Hf Hf O O Hf O O O Hf O O Hf O Hf O O Hf O Hf O O Hf Hf O O Hf O O Hf O O O O Hf Hf Hf O O O O O Hf O Hf O O O O O O O O Hf Hf O O O Hf Hf Hf O O O O O O Hf Hf O O Lu O Lu O O Ge Lu Lu Lu O O O O O Ge O O Lu O O", "tags": "000101000011010100011110011110011111011001010010000110010001110111100011112121111121212121212111112212112121222211122122222112111221221212221222111111111111111111111", "positions_angstrom": [[9.522, 5.212, 6.382], [1.116, 10.161, 7.593], [8.882, 2.516, 6.376], [2.402, 1.706, 11.682], [2.77, 6.05, 5.55], [6.45, 9.481, 11.736], [8.828, 3.955, 5.599], [6.67, 3.954, 8.948], [2.35, 8.626, 5.668], [1.227, 9.735, 6.003], [9.972, 8.095, 12.458], [9.586, 5.4, 12.408], [7.623, 1.512, 6.108], [4.598, 8.313, 10.015], [9.323, 7.994, 6.322], [3.369, 4.421, 9.135], [2.025, 3.406, 5.288], [4.542, 7.228, 8.833], [2.175, 1.933, 7.338], [2.658, 0.198, 11.182], [8.552, 1.253, 10.446], [0.197, 1.281, 9.115], [0.267, 3.169, 11.797], [5.944, 7.46, 8.014], [6.15, 8.318, 6.634], [3.966, 10.029, 11.817], [1.997, 7.087, 14.401], [9.884, 7.917, 9.475], [2.741, 0.396, 9.558], [8.635, 5.38, 7.75], [1.447, 2.0, 5.881], [8.213, 3.144, 12.521], [5.857, 2.165, 10.876], [7.246, 3.209, 13.938], [8.895, 6.934, 12.05], [1.874, 3.224, 11.568], [1.71, 0.561, 5.16], [4.227, 3.095, 9.221], [1.913, 7.398, 12.801], [3.375, 7.465, 6.118], [9.518, 6.581, 5.54], [9.357, 3.917, 11.658], [7.717, 8.217, 6.214], [4.219, 5.763, 9.479], [3.365, 7.484, 7.744], [2.111, 4.739, 6.264], [0.957, 8.213, 11.769], [8.258, 4.146, 8.725], [6.875, 0.624, 7.275], [3.033, 4.495, 7.559], [9.944, 7.774, 7.828], [4.85, 7.465, 12.474], [7.75, 6.914, 13.164], [5.924, 9.937, 6.727], [8.842, 2.826, 7.973], [9.663, 9.463, 9.806], [4.935, 7.755, 5.663], [0.576, 4.932, 6.762], [10.242, 9.147, 5.634], [0.802, 7.554, 10.262], [9.252, 0.441, 9.29], [5.747, 2.662, 9.384], [5.98, 1.523, 8.267], [8.767, 7.074, 10.404], [5.018, 8.76, 11.546], [8.983, 4.269, 10.151], [6.709, 1.056, 18.21], [1.67, 0.915, 8.49], [10.326, 1.927, 6.004], [8.086, 10.448, 8.12], [2.162, 4.091, 10.203], [1.415, 9.752, 11.635], [8.188, 3.708, 19.352], [5.963, 8.779, 17.874], [1.419, 4.77, 23.835], [4.93, 10.454, 18.566], [8.424, 6.215, 22.305], [1.432, 3.861, 20.049], [10.083, 1.368, 18.165], [10.201, 8.012, 19.736], [8.604, 6.188, 16.371], [1.426, 9.075, 19.948], [6.668, 2.38, 21.829], [4.705, 5.44, 18.239], [1.413, 2.327, 23.773], [10.249, 9.257, 17.996], [3.168, 3.623, 23.412], [1.406, 6.544, 20.201], [6.669, 3.63, 23.416], [1.482, 1.382, 20.059], [4.922, 10.021, 23.832], [3.169, 2.744, 19.699], [10.166, 7.622, 21.814], [3.136, 8.009, 19.769], [10.291, 4.184, 18.169], [5.726, 8.508, 15.027], [8.575, 0.048, 18.25], [4.371, 8.147, 16.416], [6.672, 10.349, 22.019], [8.425, 10.027, 23.83], [6.698, 2.445, 19.753], [3.172, 5.094, 22.02], [10.353, 6.748, 18.137], [6.572, 7.766, 19.643], [10.169, 10.349, 22.008], [0.802, 3.95, 15.136], [3.167, 2.372, 21.824], [8.292, 9.826, 16.359], [4.922, 0.964, 22.31], [10.172, 8.876, 23.398], [1.42, 0.961, 22.297], [10.161, 2.376, 21.818], [4.794, 6.493, 20.08], [4.928, 9.07, 20.112], [8.571, 6.515, 20.091], [8.42, 2.334, 23.781], [4.922, 6.212, 22.308], [6.138, 4.346, 13.776], [3.174, 8.875, 23.402], [6.682, 7.628, 21.823], [3.176, 7.621, 21.819], [3.174, 10.345, 22.011], [4.916, 4.773, 23.84], [0.462, 6.965, 14.996], [8.274, 9.003, 19.572], [1.422, 7.579, 23.767], [4.878, 1.276, 20.188], [10.166, 2.681, 19.66], [8.623, 5.45, 18.28], [8.432, 7.584, 23.78], [6.671, 5.1, 22.026], [8.467, 1.261, 20.178], [8.42, 0.968, 22.303], [1.421, 6.207, 22.301], [1.429, 5.298, 18.608], [4.915, 2.33, 23.785], [5.155, 3.705, 19.358], [4.927, 7.58, 23.778], [8.422, 4.778, 23.837], [10.171, 5.094, 22.016], [3.041, 6.727, 18.158], [6.677, 8.877, 23.408], [10.168, 3.624, 23.408], [1.423, 10.021, 23.822], [2.777, 8.211, 15.254], [7.104, 0.943, 11.822], [2.597, 3.955, 12.809], [1.436, 0.088, 18.255], [3.309, 9.287, 18.065], [3.512, 2.898, 15.371], [2.401, 4.035, 14.534], [5.836, 6.459, 13.94], [6.556, 10.397, 15.283], [9.67, 8.01, 16.307], [6.807, 1.587, 13.975], [8.259, 3.54, 15.139], [6.681, 6.084, 18.442], [4.719, 0.329, 16.284], [2.886, 5.73, 14.697], [3.262, 1.395, 16.22], [4.967, 6.258, 16.403], [3.041, 4.167, 18.127], [9.606, 5.066, 14.75], [3.385, 1.488, 18.095], [1.787, 0.564, 16.171]]}, "structure_after_r2SCAN": {"cell_angstrom": [10.5, 10.5, 29.0], "elements": "Si O Si O O O O O O Si O O O O Si Si O Si O Si O O O O Si O Si Si O O Si O O Si Si Si O O O Si O Si O O O Si Si Si Si O O O O O O O O O O O Si Si O O Si O O Si O O O O O O O Hf Hf O O Hf O O O Hf O O Hf O Hf O O Hf O Hf O O Hf Hf O O Hf O O Hf O O O O Hf Hf Hf O O O O O Hf O Hf O O O O O O O O Hf Hf O O O Hf Hf Hf O O O O O O Hf Hf O O Lu O Lu O O Ge Lu Lu Lu O O O O O Ge O O Lu O O", "tags": "000101000011010100011110011110011111011001010010000110010001110111100011112121111121212121212111112212112121222211122122222112111221221212221222111111111111111111111", "positions_angstrom": [[9.522, 5.212, 6.382], [1.116, 10.161, 7.593], [8.882, 2.516, 6.376], [2.503, 1.852, 11.709], [2.77, 6.05, 5.55], [6.48, 9.599, 11.645], [8.828, 3.955, 5.599], [6.67, 3.954, 8.948], [2.35, 8.626, 5.668], [1.227, 9.735, 6.003], [10.081, 8.22, 12.428], [9.767, 5.545, 12.329], [7.623, 1.512, 6.108], [4.591, 8.344, 10.001], [9.323, 7.994, 6.322], [3.379, 4.444, 9.113], [2.025, 3.406, 5.288], [4.542, 7.228, 8.833], [2.175, 1.933, 7.338], [2.703, 0.343, 11.172], [8.537, 1.352, 10.385], [0.21, 1.295, 9.121], [0.326, 3.25, 11.825], [5.944, 7.46, 8.014], [6.15, 8.318, 6.634], [3.975, 10.11, 11.806], [2.284, 7.416, 14.184], [9.908, 8.001, 9.437], [2.78, 0.484, 9.555], [8.635, 5.38, 7.75], [1.447, 2.0, 5.881], [8.249, 3.384, 12.431], [5.832, 2.223, 10.878], [7.4, 3.487, 13.876], [9.014, 7.052, 12.004], [1.92, 3.343, 11.517], [1.71, 0.561, 5.16], [4.212, 3.107, 9.221], [2.089, 7.631, 12.602], [3.375, 7.465, 6.118], [9.518, 6.581, 5.54], [9.462, 4.056, 11.6], [7.717, 8.217, 6.214], [4.239, 5.771, 9.489], [3.365, 7.484, 7.744], [2.111, 4.739, 6.264], [1.022, 8.403, 11.654], [8.258, 4.146, 8.725], [6.875, 0.624, 7.275], [3.033, 4.495, 7.559], [9.944, 7.774, 7.828], [4.905, 7.618, 12.484], [7.922, 7.01, 13.164], [5.924, 9.937, 6.727], [8.842, 2.826, 7.973], [9.647, 9.526, 9.82], [4.935, 7.755, 5.663], [0.576, 4.932, 6.762], [10.242, 9.147, 5.634], [0.856, 7.695, 10.189], [9.244, 0.491, 9.262], [5.733, 2.675, 9.363], [5.98, 1.523, 8.267], [8.822, 7.15, 10.387], [5.045, 8.869, 11.491], [9.067, 4.346, 10.099], [7.042, 1.642, 17.94], [1.67, 0.915, 8.49], [10.326, 1.927, 6.004], [8.086, 10.448, 8.12], [2.12, 4.142, 10.119], [1.395, 9.965, 11.594], [8.505, 4.354, 19.117], [6.271, 9.413, 17.588], [1.757, 5.503, 23.573], [5.233, 11.091, 18.294], [8.762, 6.948, 22.043], [1.765, 4.52, 19.788], [10.406, 2.001, 17.901], [10.529, 8.672, 19.471], [8.909, 6.714, 16.172], [1.743, 9.742, 19.721], [7.005, 3.112, 21.567], [5.058, 6.059, 18.034], [1.75, 3.06, 23.511], [10.593, 9.866, 17.733], [3.506, 4.356, 23.15], [1.748, 7.21, 19.934], [7.007, 4.362, 23.154], [1.814, 2.052, 19.809], [5.26, 10.754, 23.57], [3.503, 3.384, 19.415], [10.504, 8.355, 21.552], [3.447, 8.661, 19.51], [10.608, 4.825, 17.938], [5.902, 8.91, 14.818], [8.922, 0.657, 17.922], [4.543, 8.674, 16.195], [7.01, 11.082, 21.757], [8.763, 10.76, 23.568], [7.043, 3.053, 19.475], [3.51, 5.826, 21.758], [10.676, 7.374, 17.9], [6.889, 8.46, 19.37], [10.507, 11.082, 21.746], [1.091, 4.375, 15.087], [3.505, 3.105, 21.562], [8.668, 10.302, 16.116], [5.26, 1.697, 22.048], [10.51, 9.609, 23.136], [1.758, 1.694, 22.035], [10.499, 3.109, 21.556], [5.113, 7.175, 19.845], [5.254, 9.742, 19.848], [8.918, 7.201, 19.866], [8.758, 3.067, 23.519], [5.26, 6.945, 22.046], [6.23, 4.562, 13.823], [3.512, 9.608, 23.14], [7.02, 8.36, 21.561], [3.514, 8.354, 21.557], [3.512, 11.078, 21.749], [5.254, 5.506, 23.578], [0.79, 7.257, 14.861], [8.595, 9.671, 19.291], [1.76, 8.312, 23.506], [5.208, 1.938, 19.922], [10.49, 3.326, 19.386], [8.939, 6.093, 18.087], [8.77, 8.316, 23.518], [7.009, 5.833, 21.764], [8.809, 1.929, 19.925], [8.758, 1.701, 22.041], [1.759, 6.94, 22.039], [1.758, 5.928, 18.344], [5.253, 3.063, 23.524], [5.517, 4.33, 19.091], [5.265, 8.313, 23.516], [8.759, 5.511, 23.575], [10.509, 5.827, 21.754], [3.389, 7.368, 17.899], [7.015, 9.61, 23.146], [10.506, 4.356, 23.146], [1.761, 10.754, 23.561], [2.981, 8.611, 15.026], [7.137, 1.066, 11.796], [2.669, 4.229, 12.642], [1.739, 0.72, 18.021], [3.594, 9.903, 17.836], [3.83, 3.367, 15.141], [2.635, 4.432, 14.349], [5.962, 6.682, 13.932], [6.819, 10.709, 15.188], [10.053, 8.506, 16.035], [6.964, 1.871, 13.932], [8.481, 3.868, 15.021], [7.012, 6.757, 18.239], [4.96, 0.779, 16.077], [3.221, 6.097, 14.486], [3.546, 1.874, 15.943], [5.258, 6.777, 16.196], [3.382, 4.805, 17.901], [9.831, 5.404, 14.629], [3.69, 2.098, 17.822], [2.069, 1.056, 15.92]]}, "run_times": ["melt and quench of 2 cells with the learned potential PET-MAD, 64 runs (165 atoms): 2,014 to 6,081 s each on 4 vCPUs (AMD EPYC, Intel Xeon).", "r²SCAN relaxation, 128 runs (165 atoms): 111 to 1,196 s each on 16 vCPUs (AMD EPYC, Intel Xeon).", "HSE06 single point, 4 runs (165 atoms): 721 to 975 s each on 16 vCPUs (AMD EPYC, Intel Xeon)."]}